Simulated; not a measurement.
{"formula": "LaCo12B6", "space_group": "R-3m", "property": "orbital make-up of the electronic states", "method": {"name": "r²SCAN, with Löwdin's projections of the states", "program": "our DFT code", "known_error": "In our tests on 61 crystals, our DFT code and VASP agreed within 0.05 eV on a centre and 1 point on a share nine times in ten, but another choice of orbitals often changes a share by 10 to 60% of itself, and typically moves a centre by 0.1 eV, or by 0.3 for an early metal's d and 0.7 for a metal's p."}, "notes": ["Our DFT code projects the states on free atoms' orbitals, made orthogonal by Löwdin's method, and our own script averages over energy, so counts and shares are approximate.", "A shell's centre is the mean energy of the middle 80% of its filled states, over all its element's atoms, and its marks are the means around their 10% and 90% points. Its count includes its share of the bonds, so a formally empty shell has one too.", "Energies are from the Fermi level, and states are counted down to −12 eV, or −17 for La 5d and B 2p. A shell may have gaps between its marks, so its centre is a mean and needn't be a level. Weight in a distant band can pull a mark far out, and the centre too.", "Densities of states are of both spins, and are converged to about 5%, except beside narrow peaks and in dips. Those at the Fermi level are averaged over about 0.1 eV, so beside a steep edge they take in its tail.", "The rest of the states lies in shells that aren't named, such as most elements' outer s, or in no orbital, as between the atoms. Most metals' empty p shells aren't projected on, so their neighbours' counts and shares take in part of that weight.", "The d shell of La is wide enough to take in part of the neighbours' states, so its weight in the filled states and at the Fermi level can be too high.", "The f shell of La is empty in the free atom, so its count is mixed in from other states, and its weight in the filled states and at the Fermi level depends much on the projection.", "The remaining notes are on the crystal's structure and ground state.", "r²SCAN can give a metal moments that are too large, or that the real one lacks, and can choose the wrong order."], "structure": {"cell": {"a": 9.422, "c": 7.408}, "sites": [["La", "3a", 0, 0, 0], ["Co", "18g", 0.3659, 0, 0.5], ["Co", "18h", 0.092, 0.908, 0.3707], ["B", "18h", 0.1468, 0.8532, 0.6245]], "relaxed_in": "r²SCAN", "starting_structure": "a calculated one from the Materials Project"}, "values": {"filled_shells": {"La 5d": {"electrons_per_atom": 2.2, "centre_eV": -3.08, "lower_mark_eV": -7.7, "upper_mark_eV": -0.7}, "La 4f": {"electrons_per_atom": 0.2, "centre_eV": -1.88, "lower_mark_eV": -5.3, "upper_mark_eV": -0.3}, "Co 3d": {"electrons_per_atom": 7.8, "centre_eV": -2.28, "lower_mark_eV": -4.8, "upper_mark_eV": -0.6}, "B 2p": {"electrons_per_atom": 2.7, "centre_eV": -4.31, "lower_mark_eV": -6.9, "upper_mark_eV": -1.9}}, "states_at_the_fermi_level_per_eV_per_atom": 0.53, "mean_states_per_eV_per_atom_in_ranges_from_the_fermi_level": {"−1.5 to 0 eV": 1.26, "−0.3 to 0 eV": 0.73, "0 to 0.3 eV": 0.47, "0 to 1.5 eV": 0.6}, "shares_at_the_fermi_level_percent": {"Co 3d": 78, "B 2p": 10, "La 5d": 3, "La 4f": 1, "the rest": 8}, "states_at_the_fermi_level_per_eV_per_atom_of_its_element": {"La 5d": 0.29, "La 4f": 0.076, "Co 3d": 0.66, "B 2p": 0.17}}, "ground_state": {"method": "r²SCAN", "program": "our DFT code", "energy_above_hull_meV_per_atom": 0, "magnetic_order": "ferromagnetic"}, "notes_on_the_results": {"notes": ["Within 1.5 eV of the Fermi level the density of states, per eV and atom and averaged over about 0.1 eV, is highest (1.64) at −1.40 eV. It stays above half of that from −2.98 to −0.18 eV, which reaches beyond those 1.5 eV. Within 1.5 eV of the Fermi level it is lowest (0.42) at +0.30 eV."]}, "run_times": {"this_property": ["Our DFT code, r²SCAN single point with density of states (19 atoms, 7×7×7 k-mesh, 12×12×12 k-mesh for the density of states, spin-polarised): 75 s on 16 vCPUs (AMD EPYC)."]}}